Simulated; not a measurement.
{"formula": "Fr2RbEuCl6", "space_group": "R-3m", "property": "band gap", "method": {"name": "HSE06, without phonons or spin–orbit coupling", "program": "dft", "known_error": "We have no test on trivalent europium, whose empty 4f level may set the gap, and in our tests on three chalcogenides of divalent europium, whose gaps start from 4f levels, HSE06 was 1 to 1.5 eV narrower than the measured gap."}, "notes": ["The least direct gap is taken within one spin.", "HSE06's band edges were sought on its k-mesh, at points where the ground state's bands lie at or near their edges, and where its own levels pointed to a narrower gap. So a place that symmetry doesn't fix is usually taken from those bands, and is only rough.", "Spin–orbit coupling, which is left out, splits a partly filled f shell, and may change this gap markedly.", "Coordinates of k are in the reciprocal axes of the conventional cell.", "The remaining notes are on the crystal's structure and ground state.", "Nearly all the compounds of Fr from which the hull is built are copies of like elements' compounds, so a missing competing phase is likelier than usual.", "r²SCAN puts Eu's filled 4f levels too high, which narrows the gap of a compound of divalent Eu or closes it, and its volume can be 5% too small. It also binds trivalent Eu too weakly, by about 0.6 eV for each Eu atom beyond its usual error, in our test against measurement.", "r²SCAN+rVV10 can choose the wrong magnetic order, or give one to a crystal that really has none."], "caution": "The crystal's structure or ground state is in some doubt; see the notes after the results.", "values": {"band_gap_eV": 2.75, "gap_type": "indirect", "valence_top_at": "Γ", "conduction_bottom_at": "zone-boundary point k = (0, 0, 1.5)", "least_direct_gap_eV": 2.8, "least_direct_gap_at": "near k = (0, 0.2, 1)", "band_gap_with_spin_orbit_eV": null}, "structure": {"cell": {"a": 7.855, "c": 21.298}, "sites": [["Fr", "6c", 0, 0, 0.2326], ["Rb", "3a", 0, 0, 0], ["Eu", "3b", 0, 0, 0.5], ["Cl", "18h", 0.1632, 0.8368, 0.5698]], "relaxed_in": "r²SCAN+rVV10", "starting_structure": "a guess, made by putting other elements into another crystal's structure, with its cell estimated from like compounds, by learned potentials and a fit to DFT's volumes"}, "ground_state": {"method": "r²SCAN+rVV10", "program": "dft", "energy_above_hull_meV_per_atom": 32, "band_gap_eV": 0.52, "band_gap_with_spin_orbit_eV": 0.48, "magnetic_order": "ferromagnetic", "kind_of_order_is_decided_in_this_method": false}, "notes_on_the_results": {"notes": ["Both edges belong to the majority spin.", "HSE06 with spin–orbit coupling isn't set up here for magnets. The change that the coupling makes in r²SCAN+rVV10 would leave a gap of 2.71 eV, but what it does to this partly filled shell there needn't hold in HSE06.", "The remaining notes are on the crystal's structure and ground state.", "The crystal's relaxation began in space group Fm-3m with 10 atoms in the primitive cell, and didn't keep that symmetry.", "Its Eu has a moment of about 6 μB, which marks it as trivalent, or nearly so. The real trivalent ion has no moment in its ground state, since its orbital moment, which is left out here, cancels its spin. r²SCAN+rVV10 also puts its one empty majority-spin 4f level at or just above the Fermi level, which closes any real gap or makes it far too narrow.", "The magnetic order is undecided, since the lowest states are too close to rank with confidence. The spins lie 7.9 Å or more apart and hardly couple, so they would be paramagnetic at all but the lowest temperatures.", "The gap depends on the order: in r²SCAN+rVV10 and on the same k-points, another state, with opposed spins and no net moment, has a gap that is 0.08 eV wider."]}, "run_times": {"this_property": ["HSE06 single point with band energies (10 atoms, 25 k-points, bands at 3 k-points, spin-polarised): 37 s on 32 vCPUs (Intel Xeon)."]}}